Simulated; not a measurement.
{"formula": "RhInGa", "space_group": "Pnma", "property": "electric field gradients and quadrupole couplings", "method": {"name": "r²SCAN", "program": "dft", "known_error": "In our tests on 74 crystals, 83 quadrupole couplings of various elements lay typically 10% from the measured ones, and within 25% four times in five, though small ones can be far off."}, "notes": ["The gradients are for atoms at rest. Vzz is the tensor's principal value of largest size. A coupling is the size of eQVzz/h, for the isotope's tabulated quadrupole moment Q (Stone, IAEA, INDC(NDS)-0833, 2021).", "Spin–orbit coupling is left out, which can move the gradients at and beside In. In our tests it moved some heavy elements' by next to nothing, and Bi's in Bi₂Se₃ by over half."], "caution": "Some of these results are doubtful; see the notes after them.", "values": {"sites": {"Rh": {"Vzz_1e21_V_per_m2": 3.53, "asymmetry": 0.93}, "In": {"Vzz_1e21_V_per_m2": -6.88, "asymmetry": 0.33, "isotope": "115In", "quadrupole_coupling_size_MHz": 128, "highest_NQR_line_MHz": 21.2}, "Ga": {"Vzz_1e21_V_per_m2": -5.06, "asymmetry": 0.66, "Vzz_axis": "at 37° to its shortest bond (to Rh)", "isotope": "69Ga", "quadrupole_coupling_size_MHz": 20.9, "highest_NQR_line_MHz": 11.2}}}, "structure": {"cell": {"a": 6.136, "b": 3.941, "c": 8.368}, "sites": [["Rh", "4c", 0.2337, 0.25, 0.1585], ["In", "4c", 0.4486, 0.25, 0.8467], ["Ga", "4c", 0.3589, 0.25, 0.4604]], "relaxed_in": "r²SCAN", "starting_structure": "a calculated one from the Alexandria database"}, "ground_state": {"method": "r²SCAN", "program": "dft", "energy_above_hull_meV_per_atom": 25, "magnetic_order": "none"}, "notes_on_the_results": {"notes": ["By Löwdin's projections, Ga's p orbital along the axis of Vzz holds 0.78 electrons, and the two across it 0.67 each on average. These counts move charge from anions to cations, so they compare only between sites with like neighbours, and to about 0.03 electron. In our tests an imbalance of under 0.2 electron followed the gradient poorly.", "At Rh and In, a coarser mesh of k-points may change the gradient by up to a quarter, or by 0.04 × 10²¹ V/m² where it is small.", "Where the asymmetry is near 1, Vzz's sign and axis say little."]}, "run_times": {"this_property": ["r²SCAN single point with electric field gradients (12 atoms, 936 k-points): 21 s on 16 vCPUs (AMD EPYC).", "r²SCAN single point with electric field gradients (12 atoms, 432 k-points): 32 s on 4 vCPUs (AMD EPYC).", "r²SCAN single point (12 atoms, 432 k-points): 32 s on 4 vCPUs (AMD EPYC).", "Together these used 9.9 vCPU-minutes."]}}